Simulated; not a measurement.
{"formula": "NaBeInF4", "space_group": "P2_1/m", "property": "spin–orbit splittings at the band edges", "method": {"name": "r²SCAN with spin–orbit coupling", "program": "dft", "known_error": "In our tests on 11 semiconductors with no atom heavier than tellurium, r²SCAN's split-off energies were typically 5% under the measured ones (in Carrier and Wei, arXiv:cond-mat/0403409), while its gaps are usually too narrow, and its spin splittings have had only one test against measurement (Sakano et al., arXiv:1205.3005)."}, "notes": ["The bands, and so the gap, were made self-consistent with spin–orbit coupling, with no atom moved.", "The crystal has an inversion, which with time reversal keeps every level twofold, so no band's spins are split.", "Coordinates of k are in the reciprocal axes of the conventional cell.", "The remaining notes are on the crystal's structure and ground state.", "The gap of a halide in r²SCAN+rVV10 is typically 25 to 35% too narrow, by our tests."], "structure": {"cell": {"a": 5.068, "b": 5.25, "c": 7.618, "beta": 100.21}, "sites": [["Na", "2e", 0.2102, 0.25, 0.474], ["Be", "2e", 0.6812, 0.25, 0.3275], ["In", "2e", 0.8596, 0.25, 0.8557], ["F", "2e", 0.3959, 0.25, 0.2267], ["F", "2e", 0.6646, 0.25, 0.5362], ["F", "4f", 0.1473, 0.513, 0.6975]], "relaxed_in": "r²SCAN+rVV10", "starting_structure": "a calculated one from the Alexandria database"}, "values": {"r²SCAN_gap_without_the_coupling_eV": 3.4, "r²SCAN_gap_with_the_coupling_eV": 3.38, "valence_top_at": "Γ", "conduction_bottom_at": "near k = (0.5, 0.31, −0.06)", "valence_spin_splitting_meV": 0, "valence_spin_splitting_coefficient_α_eV_Å": 0, "conduction_spin_splitting_meV": 0, "conduction_spin_splitting_coefficient_α_eV_Å": 0}, "ground_state": {"method": "r²SCAN+rVV10", "program": "dft", "energy_above_hull_meV_per_atom": 45, "magnetic_order": "none"}, "notes_on_the_results": {"notes": ["Without the coupling, neither edge is a threefold level that lies clear of the other bands, so no split-off energy is given."]}, "run_times": {"this_property": ["r²SCAN single point, 2 runs (14 atoms): 9 s (48 k-points) and 30 s (200 k-points) on 4 vCPUs (Intel Xeon).", "r²SCAN single point with band energies (14 atoms, 48 k-points, bands at 121 k-points): 7 s on 16 vCPUs (AMD EPYC).", "r²SCAN single point with band energies, 2 runs (14 atoms, 48 k-points): 12 s (bands at 34 k-points) and 17 s (bands at 40 k-points) on 4 vCPUs (Intel Xeon).", "r²SCAN+SOC single point with band energies (14 atoms, 48 k-points, with a search for the band edges over many further k-points): 25 s on 16 vCPUs (Intel Xeon).", "Together these used 13 vCPU-minutes."]}}